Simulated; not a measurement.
{"formula": "CaBiSc2O6", "space_group": "R3", "property": "relaxed structure and formation energy", "method": {"name": "r²SCAN", "program": "dft", "known_error": "On oxides and halides in our tests, it missed measured formation enthalpies by 0.07 eV per atom and volumes by 1% on average. Its competing phases and elements may have used any of our builds. Put on one zero, their energies agreed within 0.13 meV per atom in nine of ten, but about one magnetic run in fifty ended in another state."}, "notes": ["A learned potential took the relaxation's first steps, and DFT finished it. No distortion of lower symmetry was looked for, except any that an order of spins or orbitals brings, so the crystal may be unstable against one.", "The values with spin–orbit coupling rest on a further run, with no atom moved and the spins started along c. All the others leave it out. In our tests on four compounds of Pb, formation energies lay 0.12 eV per atom below measured enthalpies on average without the coupling, and 0.03 below with it.", "The hull is built from a list of measured and predicted phases of these elements, in the same method. Most of those were relaxed by a learned potential and then loosely by DFT, which in a few left the potential's cell as it was.", "In our tests the cohesive energies of 22 transition metals missed by 0.4 eV per atom on average, and a compound carries its elements' errors in proportion.", "Without spin–orbit coupling, which lowers free atoms of Tl, Pb, Bi and Po, the cohesive energy is too high.", "A label such as Sc1 counts that element's sites, in the structure's order.", "Our list of phases has no other structure of this formula, so none was compared.", "Its gap is called direct or indirect in the zone of the magnetic cell, which is twice as large as the crystal's primitive cell and folds its bands.", "r²SCAN can choose the wrong magnetic order, or give one to a crystal that really has none."], "caution": "Some of these results are doubtful; see the notes after them.", "structure": {"cell": {"a": 5.605, "c": 14.448}, "sites": [["Ca", "3a", 0, 0, 0], ["Bi", "3a", 0, 0, 0.4902], ["Sc", "3a", 0, 0, 0.2765], ["Sc", "3a", 0, 0, 0.7768], ["O", "9b", 0.017, 0.3915, 0.5414], ["O", "9b", 0.0265, 0.6162, 0.0457]], "relaxed_in": "r²SCAN", "before_relaxation": {"source": "a calculated one from the Alexandria database", "space_group": "R3", "cell": {"a": 5.651, "c": 14.653}, "sites": [["Ca", "3a", 0, 0, 0], ["Bi", "3a", 0, 0, 0.4902], ["Sc", "3a", 0, 0, 0.2771], ["Sc", "3a", 0, 0, 0.7777], ["O", "9b", 0.0169, 0.3921, 0.5426], ["O", "9b", 0.0246, 0.6155, 0.0461]]}}, "values": {"formation_energy_eV_per_atom": -2.873, "energy_above_hull_meV_per_atom": 76, "cohesive_energy_eV_per_atom": 5.82, "band_gap_eV": 0.55, "gap_is_direct": false, "least_direct_gap_eV": 0.64, "density_g_per_cm3": 5.51, "volume_Å3_per_atom": 13.1, "magnetic_order": "antiferromagnetic", "kind_of_order_is_decided_in_this_method": false, "net_moment_μB_per_formula_unit": 0.0, "formation_energy_with_spin_orbit_eV_per_atom": -2.825, "band_gap_with_spin_orbit_eV": 0.55, "dimensions_of_bonding": 3, "is_polar": true, "nearest_neighbours_Å": {"Sc–O": 2.06, "Bi–O": 2.26, "Ca–O": 2.32}, "neighbours": {"Ca": "6 O (3 at 2.32 and 3 at 2.46 Å)", "Bi": "6 O (3 at 2.26 and 3 at 2.27 Å) [BiO₆ octahedron, angles 75 to 110°]", "Sc1": "6 O (3 at 2.07 and 3 at 2.18 Å) [ScO₆ octahedron, angles 79 to 99°]", "Sc2": "6 O (3 at 2.06 and 3 at 2.19 Å) [ScO₆ octahedron, angles 83 to 101°]", "O1": "2 Sc at 2.07 and 2.19 Å, 1 Bi at 2.27 Å and 1 Ca at 2.46 Å", "O2": "2 Sc at 2.06 and 2.18 Å, 1 Bi at 2.26 Å and 1 Ca at 2.32 Å"}, "shortest_distances_of_other_pairs_Å": {"Bi–Sc": 3.09, "Ca–Sc": 3.22, "Ca–Bi": 3.95}, "lowest_mixture_of_other_formulas": [{"formula": "Ca2BiScO6", "space_group": "P2_1/c", "share_of_atoms": 0.5, "formation_energy_eV_per_atom": -2.683, "structure_is_from": "Alexandria"}, {"formula": "Sc2O3", "space_group": "Ia-3", "share_of_atoms": 0.375, "formation_energy_eV_per_atom": -3.857, "structure_is_from": "the Materials Project"}, {"formula": "Bi2O3", "space_group": "P2_1/c", "share_of_atoms": 0.125, "formation_energy_eV_per_atom": -1.284, "structure_is_from": "the Materials Project"}], "energy_above_that_mixture_meV_per_atom": 76}, "notes_on_the_results": {"notes": ["Through its 6 O, Ca shares a face with 1 Sc, edges with 3 Sc, and corners with 6 Bi and 3 Sc. Through its 6 O, Bi shares a face with 1 Sc, edges with 3 Sc, and corners with 6 Ca and 3 Sc. Through its 6 O, Sc1 shares a face with 1 Bi, edges with 3 Ca, and corners with 3 Bi and 6 Sc (Sc–O–Sc 142 to 144°). Through its 6 O, Sc2 shares a face with 1 Ca, edges with 3 Bi, and corners with 3 Ca and 6 Sc (Sc–O–Sc 142 to 144°).", "The formation energy is relative to fcc Ca, rhombohedral Bi, hcp Sc (ferromagnetic in r²SCAN, unlike the real metal; the moments lower that metal by about 40 meV per Sc atom) and O₂ molecules.", "The magnetic order is undecided, since the lowest states are too close to rank with confidence.", "The gap depends on the order: in r²SCAN and on the same k-points, another state, with a net moment of 1.0 μB per formula unit, has a gap that is 0.30 eV narrower.", "Spin–orbit coupling changes the gap by at most a third, and on average narrows the direct gaps by under a third of the least one, so the bands are taken not to be inverted by it.", "Where a spin is spread over several atoms, as here, the gap in r²SCAN was typically about half of HSE06's in our tests.", "By the formula's charges, its Bi has a partly filled s shell, so in the real crystal those ions may split into two valences, and have no moments. In our tests the lowest forms of BaBiO₃, SrBiO₃ and BiO₂ had two Bi sites and no moments."]}, "run_times": {"relaxation_and_ground_state": ["The learned potential PET-MAD, first guess at the structure, which DFT may not use (10 atoms): 12 s on 4 vCPUs (AMD EPYC).", "r²SCAN single point, 5 runs (10 atoms): from 8 s (5×5×5 k-mesh, light settings) to 16 s (200 k-points, spin-polarised, light settings) on 4 vCPUs (AMD EPYC), summing to 53 s.", "r²SCAN single point, 12 runs (spin-polarised): from 8 s (20 atoms, 75 k-points, light settings) to 21 s (20 atoms, 100 k-points, light settings) on 16 vCPUs (AMD EPYC), summing to 3.0 min.", "r²SCAN relaxation (10 atoms, 162 k-points, spin-polarised, 6 steps): 14 s on 16 vCPUs (AMD EPYC).", "r²SCAN single point with band energies, 4 runs (20 atoms, spin-polarised): from 16 s (49 k-points, bands at 12 k-points) to 41 s (196 k-points, bands at 100 k-points) on 16 vCPUs (AMD EPYC), summing to 1.8 min.", "r²SCAN+SOC single point with band energies, 2 runs (20 atoms, 49 k-points): 29 s (bands at 12 k-points) and 48 s (with a search for the band edges over many further k-points) on 16 vCPUs (AMD EPYC).", "Together these used 1.7 vCPU-hours."]}}